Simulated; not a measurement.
{"formula": "BaPt3", "space_group": "R-3m", "property": "surface energy and work function", "of": {"face": "(1 0 -1 1)", "terminations": ["Pt, with Ba at 0.70 Å beneath it as cut", "Pt, with Pt at 1.22 Å and Ba at 1.93 Å beneath it as cut"]}, "method": {"name": "r²SCAN on a slab", "program": "dft", "known_error": "In our r²SCAN tests, work functions were 0.2 eV too low on average and up to 0.7 (37 faces of 16 crystals), and five elements' mean surface energies within 21% of measurement; compounds' are untested."}, "notes": ["The surface stress is rough: in our test on one face of a metal, it went from 0.8 to 1.9 N/m with the mesh and the thickness.", "The cut breaks 19.5 Ba–Pt (3.61 to 3.79 Å) and 15.6 Pt–Pt (2.65 to 2.69 Å) bonds per nm², for the two new faces together.", "The slab's two sides differ, so its energy and stress are their means, and any pair of numbers is in the order of the terminations.", "The slab is bare and stoichiometric. A learned potential (PET-OMat) chose its cut and starting positions, from which r²SCAN relaxed it, with its middle held. A reconstruction may have been missed, and no other thickness was tried.", "The values leave out spin–orbit coupling."], "caution": "Some of these results are doubtful; see the notes after them.", "structure": {"cell": {"a": 4.576, "c": 16.3}, "sites": [["Ba", "3a", 0, 0, 0], ["Pt", "3b", 0, 0, 0.5], ["Pt", "6c", 0, 0, 0.182]], "relaxed_in": "r²SCAN", "starting_structure": "a calculated one from the Alexandria database", "slab": {"atoms": 16, "thickness_A": 15.4, "surface_cell": {"a": 4.58, "b": 6.04, "gamma": 112.3}}}, "values": {"mean_surface_energy_J_per_m2": 1.42, "work_function_eV": [3.68, 4.3], "mean_tensile_surface_stress_averaged_over_directions_N_per_m": 1.1, "outer_atoms_move_out_from_slab_middle_A": [{"Pt": -0.07}, {"Pt": -0.07}]}, "ground_state": {"method": "r²SCAN", "program": "dft", "energy_above_hull_meV_per_atom": 0, "magnetic_order": "none"}, "notes_on_the_results": {"notes": ["Those differ slightly, which adds to the error of any difference between the runs, and can by itself fail a check.", "Another cut of this face gives 1.38 J/m²."]}, "run_times": {"this_property": ["The learned potential PET-OMat, first guess at the structure, which DFT may not use (4 atoms): 12 s on 4 vCPUs (AMD EPYC).", "The learned potential PET-OMat, screening and relaxations of candidate slabs, 3 runs (at most 112 atoms): from 29 s (1 face) to 2.4 min (13 faces) on 16 vCPUs (Intel Xeon), summing to 3.4 min.", "r²SCAN relaxation in a fixed cell, 4 runs (cell with vacuum): from 23 s (16 atoms, 64 k-points, 5 steps) to 55 s (32 atoms, 30 k-points, 6 steps) on 16 vCPUs (AMD EPYC), summing to 2.3 min.", "r²SCAN single point (24 atoms, 84 k-points, cell with vacuum): 99 s on 16 vCPUs (Intel Xeon).", "r²SCAN single point, 5 runs: from 22 s (20 atoms, 96 k-points, cell with vacuum) to 64 s (32 atoms, 63 k-points, cell with vacuum) on 16 vCPUs, summing to 3.2 min.", "r²SCAN single point, 2 runs (4 atoms): 61 s (2,448 k-points) and 1.9 min (2,208 k-points) on 4 vCPUs.", "Together these used 3.0 vCPU-hours.", "These runs were for 4 cuts of its faces together."]}}